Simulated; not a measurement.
{"formula": "CdIn2S4", "space_group": "Fd-3m", "property": "an insulator's quasiparticle gap, with spin–orbit coupling", "method": {"name": "G₀W₀ with spin–orbit coupling, starting from the crystal as relaxed in r²SCAN", "program": "dft", "run_in": "G₀W₀ with spin–orbit coupling", "as_run": ["G₀W₀ from r²SCAN, by the DFT code, on the structure that r²SCAN relaxed in the DFT code, with the screening's full dependence on frequency and without phonons. Each band edge is then moved as spin–orbit coupling moves it in r²SCAN."], "by_quantity": ["band gap, least direct gap: G₀W₀ from r²SCAN, plus r²SCAN's shift by spin–orbit coupling"], "in_general": "One step of many-body perturbation theory corrects the band edges, usually r²SCAN's. With elements beyond Ni, each then moves as spin–orbit coupling moves it in r²SCAN. Excitons and phonons are left out. On 23 heavy-atom crystals it missed measured gaps by 0.2 eV on average and 0.9 at worst, mostly too wide. Beyond those, CsF's was 0.8 too narrow. Copper's filled d levels make gaps about 1 eV too narrow, probably partly because our basis is incomplete. The DFT code calculates the quasiparticle levels, and r²SCAN's with and without the coupling. Our own scripts extrapolate the first in plane waves and k-points, interpolate them onto the crystal's denser bands, and add the coupling's effect.", "caveats": ["No parameter was fitted to measurement, but r²SCAN is G₀W₀'s usual start here because it came nearest to measured gaps in tests, which may have included this crystal.", "It is calculated as a normal spinel, with all the Cd on the tetrahedral sites. Real samples can be partly inverted."]}, "notes": ["G₀W₀ from r²SCAN, by the DFT code, on the structure that r²SCAN relaxed in the DFT code, with the screening's full dependence on frequency and without phonons. Each band edge is then moved as spin–orbit coupling moves it in r²SCAN."], "caution": "Some of these results are doubtful; see the notes after them.", "structure": {"origin_choice": 2, "cell": {"a": 10.918}, "sites": [["Cd", "8a", 0.125, 0.125, 0.125], ["In", "16d", 0.5, 0.5, 0.5], ["S", "32e", 0.2595, 0.2595, 0.2595]], "relaxed_in": "r²SCAN", "starting_structure": "a measured one from the Crystallography Open Database"}, "values": {"band_gap_by_G₀W₀_plus_r²SCAN's_shift_by_spin–orbit_coupling_in_eV": 2.34, "least_direct_gap_by_G₀W₀_plus_r²SCAN's_shift_by_spin–orbit_coupling_in_eV": 2.47, "excess_of_the_least_direct_gap_over_the_band_gap_by_G₀W₀_plus_r²SCAN's_shift_by_spin–orbit_coupling_in_eV": 0.13}, "notes_on_the_results": {"notes": ["Band gap in G₀W₀, with spin–orbit coupling: 2.34 eV, indirect, from a point near k = (0.58, 0.58, 0) to Γ. The least direct gap is 2.47 eV, at Γ. Here k is in the reciprocal axes of the conventional cell. Without the coupling the band gap is 2.34 eV. The steps and the error that follow are of that gap.", "In r²SCAN, G₀W₀'s two edge states lie 1.77 eV apart. With bare exact exchange in place of r²SCAN's exchange and correlation they would lie 8.0 eV apart, so screening takes back 5.6 eV. The quasiparticles' weights Z are 0.76 at the top and 0.81 at the bottom.", "Convergence: 32 k-points, with the screening and the empty bands cut off at 100 eV, give an unconverged 2.29 eV. Extrapolating the mesh, from 16 and 32 points, changes that by 0.00 eV. Extrapolating the basis, by runs with harder PAW files and cutoffs of up to 260 eV on a coarser mesh, and by a remainder that is fitted to higher cutoffs in small cells, changes it by +0.05 eV. An edge lies between the mesh's points, where the correction is interpolated. The numerical error is about ±0.05 eV, mostly from the basis."], "on_the_method": {"caveats": ["An edge lies between the mesh's points, where the correction is interpolated. The numerical error is about ±0.05 eV, mostly from the basis."], "uncertainty_of_the_calculation": {"band gap": "0.05 eV"}}}, "run_times": {"this_calculation": ["G₀W₀@r²SCAN quasiparticle energies with their ground state, 5 runs (14 atoms): from 14 s (1 k-point, 809 bands, 100 eV screening cutoff) to 5.1 min (1 k-point, 1,652 bands, 165 eV screening cutoff) on 4 vCPUs (AMD EPYC), summing to 10 min.", "G₀W₀@r²SCAN quasiparticle energies with their ground state, 2 runs (14 atoms): 2.4 min (1 k-point, 3,184 bands, 260 eV screening cutoff) and 4.7 min (32 k-points, 809 bands, 100 eV screening cutoff) on 16 vCPUs.", "r²SCAN single point with band energies, 3 runs (14 atoms, 3×3×3 k-mesh): from 5 s to 6 s (both of those: bands at 1 k-point) on 4 vCPUs, summing to 16 s.", "r²SCAN+SOC single point with band energies (14 atoms, 3×3×3 k-mesh, with a search for the band edges over many further k-points): 79 s on 16 vCPUs (AMD EPYC).", "Together these used 2.9 vCPU-hours."]}}